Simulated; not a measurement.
{"formula": "La2YIn9", "space_group": "P4/mmm", "property": "orbital make-up of the electronic states", "method": {"name": "r²SCAN, with Löwdin's projections of the states", "program": "our DFT code", "known_error": "In our tests on 61 crystals, our DFT code and VASP agreed within 0.05 eV on a centre and 1 point on a share nine times in ten, but another choice of orbitals often changes a share by 10 to 60% of itself, and typically moves a centre by 0.1 eV, or by 0.3 for an early metal's d and 0.7 for a metal's p."}, "notes": ["Our DFT code projects the states on free atoms' orbitals, made orthogonal by Löwdin's method, and our own script averages over energy, so counts and shares are approximate.", "A shell's centre is the mean energy of the middle 80% of its filled states, over all its element's atoms, and its marks are the means around their 10% and 90% points. Its count includes its share of the bonds, so a formally empty shell has one too.", "Energies are from the Fermi level, and states are counted down to −12 eV, or −17 for La 5d, Y 4d, In 5s and In 5p. A shell may have gaps between its marks, so its centre is a mean and needn't be a level. Weight in a distant band can pull a mark far out, and the centre too.", "Densities of states are of both spins, and are converged to about 5%, except beside narrow peaks and in dips. Those at the Fermi level are averaged over about 0.1 eV, so beside a steep edge they take in its tail.", "The rest of the states lies in shells that aren't named, such as most elements' outer s, or in no orbital, as between the atoms. Most metals' empty p shells aren't projected on, so their neighbours' counts and shares take in part of that weight.", "The d shells of La and Y are wide enough to take in part of the neighbours' states, so their weight in the filled states and at the Fermi level can be too high.", "The f shell of La is empty in the free atom, so its count is mixed in from other states, and its weight in the filled states and at the Fermi level depends much on the projection.", "These states are calculated without spin–orbit coupling, which would split In 5p."], "structure": {"cell": {"a": 4.721, "c": 14.135}, "sites": [["La", "2g", 0, 0, 0.3287], ["Y", "1a", 0, 0, 0], ["In", "1c", 0.5, 0.5, 0], ["In", "2e", 0, 0.5, 0.5], ["In", "2h", 0.5, 0.5, 0.3321], ["In", "4i", 0, 0.5, 0.1599]], "relaxed_in": "r²SCAN", "starting_structure": "a calculated one from the Alexandria database"}, "values": {"filled_shells": {"La 5d": {"electrons_per_atom": 2.5, "centre_eV": -2.1, "lower_mark_eV": -5.6, "upper_mark_eV": -0.4}, "La 4f": {"electrons_per_atom": 0.1, "centre_eV": -1.12, "lower_mark_eV": -3.8, "upper_mark_eV": -0.1}, "Y 4d": {"electrons_per_atom": 2.3, "centre_eV": -2.06, "lower_mark_eV": -5.6, "upper_mark_eV": -0.3}, "In 5s": {"electrons_per_atom": 1.1, "centre_eV": -5.21, "lower_mark_eV": -7.8, "upper_mark_eV": -2.1}, "In 5p": {"electrons_per_atom": 1.8, "centre_eV": -2.67, "lower_mark_eV": -6.7, "upper_mark_eV": -0.6}}, "states_at_the_fermi_level_per_eV_per_atom": 0.48, "mean_states_per_eV_per_atom_in_ranges_from_the_fermi_level": {"−1.5 to 0 eV": 0.59, "−0.3 to 0 eV": 0.53, "0 to 0.3 eV": 0.37, "0 to 1.5 eV": 0.48}, "shares_at_the_fermi_level_percent": {"In 5p": 45, "La 5d": 19, "In 5s": 17, "Y 4d": 10, "La 4f": 5, "the rest": 3}, "states_at_the_fermi_level_per_eV_per_atom_of_its_element": {"La 5d": 0.55, "La 4f": 0.15, "Y 4d": 0.6, "In 5s": 0.11, "In 5p": 0.29}}, "ground_state": {"method": "r²SCAN", "program": "our DFT code", "energy_above_hull_meV_per_atom": 5, "magnetic_order": "none"}, "notes_on_the_results": {"notes": ["Within 1.5 eV of the Fermi level the density of states, per eV and atom and averaged over about 0.1 eV, is highest (0.83) at −1.25 eV. It stays above half of that from −2.08 to −0.78 eV, which reaches beyond those 1.5 eV. Within 1.5 eV of the Fermi level it is lowest (0.33) at +0.25 eV."]}, "run_times": {"this_property": ["Our DFT code, r²SCAN single point with density of states (12 atoms, 192 k-points, 980-point k-mesh for the density of states): 23 s on 16 vCPUs (AMD EPYC)."]}}